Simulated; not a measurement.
{"formula": "GeTe", "space_group": "Fm-3m", "property": "the electronic and static permittivities, Born charges and optical vibrations at Γ", "method": {"name": "the dielectric response, starting from the crystal as relaxed in B3LYP", "program": "our DFT code", "as_run": ["Our DFT code calculated the response to a field and the vibrations at Γ by perturbation theory in B3LYP, for the relaxed crystal."], "in_general": "Perturbation theory gives the electronic permittivity and, except in most magnets, the Born charges. Where it can't take the ground state's functional, another stands in. Harmonic vibrations give the ions' part. Against measurements, r²SCAN's electronic permittivity was typically 5% off (HSE06's 2%), at worst 31% high or 66% low, and the top frequency 3%. Across 120 crystals, r²SCAN's static permittivity was typically 4% off below 20, and 21% above. Our DFT code gives the electrons' response and force constants. A repeat uses VASP. Our own scripts take slopes where runs give only forces or Berry phases, impose symmetry and sum rules, find the modes, and apply Gonze and Lee's formulas.", "caveats": ["At room temperature the crystal is rhombohedral, so a measurement may be of that form and not of this one."]}, "notes": ["Our DFT code calculated the response to a field and the vibrations at Γ by perturbation theory in B3LYP, for the relaxed crystal."], "caution": "Some of these results are doubtful; see the notes after them.", "structure": {"cell": {"a": 6.135}, "sites": [["Ge", "4a", 0, 0, 0], ["Te", "4b", 0.5, 0.5, 0.5]], "relaxed_in": "B3LYP", "starting_structure": "a calculated one from the Materials Project"}, "values": {"electronic_permittivity": null, "static_permittivity": null, "refractive_index": null, "birefringence": null, "lowest_optical_vibration_at_Γ_in_cm⁻¹": null, "highest_vibration_at_Γ_without_the_longitudinal_shift_in_cm⁻¹": null, "highest_vibration_at_Γ_with_the_longitudinal_shift_in_cm⁻¹": null}, "notes_on_the_results": {"notes": ["This tool's values are printed only as calculated, and are too unsure to count as results. The response to a field didn't converge with the k-points of our usual mesh, nor with those of a finer one.", "Electronic permittivity ε∞, with the ions held: 39.37. Well below the gap and above the vibrations, the mean gives a refractive index of 6.274.", "Born charges in e, as means over directions: Ge +9.07, Te −9.07.", "The static permittivity is too unsure to count as a result. A vibration at Γ is imaginary, at 138i cm⁻¹, so in B3LYP the crystal would distort, unless zero-point motion or heat holds it. The ions' response holds only at a minimum. Moving the atoms along the vibration at 138i cm⁻¹ would lower the space group to I4mm, R3m or Imm2, or further, depending on how its components are combined. From the electrons and the real vibrations alone, the static permittivity would be 39.4.", "Optical vibrations at Γ, without the longitudinal shift, in cm⁻¹: 138i* (×3). Those marked * are infrared-active. With the field that a long polar wave brings, the highest frequency in any direction is 139 cm⁻¹."], "on_the_method": {"caveats": ["This tool's values are printed only as calculated, and are too unsure to count as results.", "The static permittivity is too unsure to count as a result. A vibration at Γ is imaginary, at 138i cm⁻¹, so in B3LYP the crystal would distort, unless zero-point motion or heat holds it."]}}, "run_times": {"this_calculation": ["Our DFT code, B3LYP DFPT Γ-point phonons with their ground state (2 atoms, 9×9×9 k-mesh): 2.1 min on 32 vCPUs (Intel Xeon).", "Our DFT code, B3LYP single point (2 atoms, 5×5×5 k-mesh): 5 s on 16 vCPUs (AMD EPYC).", "Our DFT code, B3LYP DFPT permittivity and Born charges with their ground state, 2 runs (2 atoms): 9 s (5×5×5 k-mesh) and 44 s (8×8×8 k-mesh) on 16 vCPUs (AMD EPYC).", "Together these used 82 vCPU-minutes."]}}